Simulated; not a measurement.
{"formula": "Sr2Ir4SnAs3", "space_group": "P-4m2", "property": "electric field gradients and quadrupole couplings", "method": {"name": "r²SCAN", "program": "dft", "known_error": "In our tests on 74 crystals, 83 quadrupole couplings of various elements lay typically 10% from the measured ones, and within 25% four times in five, though small ones can be far off."}, "notes": ["Spin–orbit coupling is left out, which can move the gradients at and beside Ir and Sn. In our tests it moved some heavy elements' by next to nothing, and Bi's in Bi₂Se₃ by over half."], "caution": "Some of these results are doubtful; see the notes after them.", "structure": {"cell": {"a": 4.296, "c": 10.524}, "sites": [["Sr", "2g", 0, 0.5, 0.2461], ["Ir", "1a", 0, 0, 0], ["Ir", "1b", 0.5, 0.5, 0], ["Ir", "2g", 0, 0.5, 0.6368], ["Sn", "1c", 0.5, 0.5, 0.5], ["As", "1d", 0, 0, 0.5], ["As", "2g", 0, 0.5, 0.8691]], "relaxed_in": "r²SCAN", "starting_structure": "a calculated one from the Alexandria database"}, "values": {"sites": null}, "ground_state": {"method": "r²SCAN", "program": "dft", "energy_above_hull_meV_per_atom": 98, "magnetic_order": "none"}, "notes_on_the_results": {"notes": ["The gradients are for atoms at rest. Vzz is the tensor's principal value of largest size, in 10²¹ V/m², and η its asymmetry. C_Q is the size of eQVzz/h, for ¹⁹¹Ir, which has spin 3/2 and Q = +816 mb (Stone, IAEA, INDC(NDS)-0833, 2021). A site's number counts its element's sites in the structure's order. None is given as a value, since a gradient at Ir didn't settle.", "At Ir1, Vzz = −1.64 along c and η = 0, so ¹⁹¹Ir has C_Q = 32.3 MHz and its NQR line at 16.2 MHz. A coarser mesh of k-points changes it by 11%.", "The gradient at Ir2 didn't settle, since its Vzz of about +0.51 changes by 0.24 on a coarser mesh of k-points.", "At Ir3, Vzz = +14.2 at right angles to c and η = 0.80, so ¹⁹¹Ir has C_Q = 280 MHz and its NQR line at 154 MHz.", "By Löwdin's projections, Ir1's d orbitals hold 8.11 electrons, and dxy + dx²−y² − (dxz + dyz)/2 − dz² is −0.26, with z along the axis of Vzz; Ir3's d orbitals hold 8.22 electrons, and dxy + dx²−y² − (dxz + dyz)/2 − dz² is +0.03, with z along the axis of Vzz. These counts move charge from anions to cations, so they compare only between sites with like neighbours, and to about 0.03 electron. A positive imbalance makes Vzz more positive, but uneven p orbitals, which aren't counted, often outweigh it.", "Vzz at other sites: Sr +2.15 (with η = 0.86, so of unsure sign), Sn −17.4, As1 −6.12, As2 −4.96.", "At another element's site that isn't called unsure, a coarser mesh of k-points may change the gradient by up to a quarter, or by 0.04 × 10²¹ V/m² where it is small."]}, "run_times": {"this_property": ["r²SCAN single point with electric field gradients (10 atoms, 2,000 k-points, 800 eV cutoff): 98 s on 16 vCPUs (AMD EPYC).", "r²SCAN single point with electric field gradients (10 atoms, 968 k-points, 800 eV cutoff): 6.4 min on 4 vCPUs (Intel Xeon).", "r²SCAN single point (10 atoms, 432 k-points): 67 s on 4 vCPUs (Intel Xeon).", "Together these used 56 vCPU-minutes."]}}